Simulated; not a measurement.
{"material": "amorphous In₃₂Zn₃₀Zr₂₃Hf₁₅ oxide", "nominal_atomic_percent": {"Hf": 5.91, "In": 12.6, "O": 60.63, "Zn": 11.81, "Zr": 9.06}, "how_its_cells_were_made": "The learned potential PET-MAD-S 1.6 cooled 6 melts of about 100 atoms (starting temperature 3700 to 4100 K) at 81 to 250 K/ps, with its pressure corrected to DFT's, to 45% of their starting temperature, and then to 300 K in a few ps. VASP, in r²SCAN+rVV10 without spin, then relaxed each glass's atoms and volume at 0 K. Springs kept the hot anions from pairing. So fast a quench leaves more disorder than a real glass has, and the composition may really crystallise or unmix.", "cell": "Number 4 of 6. One cell's values scatter about the glass's.", "atoms_in_the_cell": {"Hf": 6, "In": 12, "O": 60, "Zn": 12, "Zr": 9}, "structure": {"method": "A learned potential's quench, last relaxed in r²SCAN+rVV10 by our DFT code.", "cubic_cell_side_angstrom": 10.777, "positions_angstrom": {"Hf": [[8.75, 9.67, 0.01], [7.04, 1.56, 10.23], [2.16, 2.51, 9.32], [2.43, 4.62, 6.48], [5.19, 7.04, 6.67], [1.13, 9.85, 10.34]], "In": [[8.49, 8.99, 7.92], [6.09, 7.17, 9.99], [10.62, 5.79, 7.75], [10.39, 5.58, 3.86], [9.97, 2.19, 0.64], [1.56, 0.24, 6.92], [10.1, 1.97, 4.44], [2.26, 10.62, 3.68], [4.53, 2.68, 3.88], [10.73, 6.51, 0.64], [1.98, 3.22, 1.86], [4.79, 2.27, 7.2]], "O": [[0.79, 5.21, 5.5], [9.32, 7.52, 4.15], [3.08, 0.37, 5.48], [9.82, 8.44, 1.43], [3.51, 3.74, 8.18], [10.1, 9.16, 9.38], [3.92, 8.59, 7.13], [4.83, 10.2, 2.16], [6.93, 5.3, 9.32], [1.44, 7.83, 10.64], [8.28, 9.58, 5.92], [5.86, 1.82, 1.35], [0.08, 2.65, 2.57], [9.04, 3.96, 4.28], [6.3, 3.8, 3.53], [8.91, 2.34, 9.45], [4.61, 6.18, 8.48], [5.32, 0.31, 10.09], [5.67, 0.13, 7.1], [0.93, 3.18, 0.06], [0.64, 1.16, 8.67], [3.65, 3.26, 5.63], [2.29, 9.48, 8.75], [7.79, 10.58, 9.25], [8.18, 1.14, 3.91], [3.09, 1.57, 2.68], [3.31, 1.08, 8.13], [3.91, 7.33, 1.97], [1.02, 3.81, 8.02], [10.42, 0.16, 0.54], [9.92, 5.67, 9.78], [7.15, 9.25, 2.92], [6.57, 8.03, 8.05], [2.4, 0.66, 10.6], [9.09, 5.69, 2.02], [1.79, 6.53, 7.62], [6.57, 2.66, 6.22], [9.1, 7.13, 7.14], [5.35, 5.48, 0.56], [0.09, 10.7, 3.98], [5.93, 2.79, 9.1], [6.8, 5.94, 5.95], [5.68, 8.4, 5.14], [1.1, 6.17, 2.37], [0.67, 2.03, 6.03], [5.62, 0.82, 4.37], [9.0, 1.39, 6.47], [0.87, 9.15, 6.22], [9.14, 4.3, 7.33], [3.53, 4.31, 2.68], [8.11, 3.2, 0.82], [3.66, 2.89, 0.01], [2.82, 5.51, 10.25], [1.74, 9.67, 1.79], [7.54, 8.05, 0.38], [4.4, 8.45, 9.94], [3.07, 8.65, 4.13], [6.38, 6.75, 2.99], [3.62, 6.14, 5.81], [8.0, 0.46, 1.01]], "Zn": [[8.48, 4.41, 10.06], [4.62, 10.03, 5.61], [7.33, 4.15, 5.28], [8.07, 3.9, 2.57], [10.61, 9.99, 2.28], [10.1, 9.22, 5.13], [5.49, 5.13, 2.43], [7.78, 5.68, 7.66], [3.26, 5.71, 1.28], [2.11, 7.88, 2.47], [2.34, 7.9, 5.96], [7.83, 7.61, 5.46]], "Zr": [[6.75, 0.44, 2.64], [4.82, 4.42, 9.7], [10.08, 2.53, 7.7], [2.83, 7.26, 9.21], [5.05, 8.39, 3.15], [7.26, 0.77, 5.8], [4.36, 10.05, 8.61], [4.09, 0.89, 0.87], [8.13, 7.5, 2.36]]}}, "density": {"method": "The volume that VASP's r²SCAN+rVV10 gave after the learned potential's quench.", "known_error": "It was 4% from the measured density (root mean square) in 45 oxide glasses and dense films.", "g_per_cm3": 6.65}, "thermal_conductivity": {"method": "Calculated by the harmonic theory of Allen and Feldman, in r²SCAN+rVV10 without spin, by our plane-wave PAW DFT code. That relaxed the cell's atoms again at its volume, to 0.003 eV/Å, and found its force constants by perturbation theory, at 500 eV and Γ. They were interpolated to 4×4×4 wavevectors, with the long-ranged forces of the Born charges. A mode's diffusivity sums its couplings to the others by the heat flux, and we gave that sum's delta function a Gaussian's standard deviation of 1 meV, which is four spacings of the lower half of the modes. The modes have Bose–Einstein statistics, and the structure is frozen at every temperature. Anharmonicity, the long free paths of sound waves, any electrons' heat and a film's interfaces are left out.", "known_error": "It usually reads low, and it failed its check on films. For about 55 bulk oxide glasses at room temperature, it gave a median 0.8 of the measured value, and 0.65 to 1.1 for eight in ten. About a quarter of those were measured as diffusivities, which we multiplied by our own heat capacities. For 19 oxide and nitride films the median was 0.8 too, but that range was 0.5 to 1.6, and it predicted the changes between one laboratory's films no better than assuming none. In–Zn and In–Ga–Zn oxides read 0.45 to 0.75, and no oxide of Hf or Zr could be checked. Other temperatures are nearly unchecked, and the cold values can be much lower still, as Si₃N₄'s was at 100 K.", "at_300_k_w_per_m_k": 0.79, "along_x_y_and_z_at_300_k_w_per_m_k": [0.835, 0.783, 0.753], "by_temperature_w_per_m_k": {"100 K": 0.424, "150 K": 0.57, "200 K": 0.672, "250 K": 0.742, "300 K": 0.79, "400 K": 0.848, "500 K": 0.879, "600 K": 0.897}}, "dielectric_response": {"method": "Perturbation theory in r²SCAN+rVV10 by our DFT code, on a shifted 2×2×2 mesh, with the ions' part from the harmonic modes at Γ. One soft mode can dominate that part in a cell.", "known_error": "These weren't themselves checked against measurements. In 356 oxide cells both constants were a median 2% above those of a method in VASP, whose static constant erred by about 25% against measured oxides. That one was 1.6 to 1.8 times too high for five of nine films with much La or Zr, and only 0.4 to 0.6 of the four highest measured constants, those of Nb₂O₅, SrTa₂O₆, LaLuO₃ and a bismuth borate.", "electronic_dielectric_constant": 4.41, "static_dielectric_constant": 19.0, "mean_born_charges_e": {"Hf": 4.99, "In": 3.32, "O": -2.36, "Zn": 2.17, "Zr": 5.1}}, "notes_on_the_results": {"remarks": ["1 of the 6 melts showed Bragg peaks at first, and ended amorphous only when cooled again, faster."]}, "run_times": ["r²SCAN+rVV10 relaxation, perturbation theory with a field and Allen–Feldman sums in our DFT code (99 atoms): 614 s on 16 vCPUs (AMD EPYC)."]}